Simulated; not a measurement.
{"formula": "NaTl2InBr4", "space_group": "P2/m", "property": "refractive index and optical absorption", "method": {"name": "r²SCAN+rVV10 by independent particles, moved to HSE06's gap, without excitons, local fields, phonons or spin–orbit coupling", "program": "dft", "known_error": "In our tests on 54 crystals with direct gaps over 1.2 eV, it missed the refractive index measured below the gap by 3% on average, while Abbe numbers were about a quarter too high, and absorption near the edge was often only half the measured."}, "notes": ["If p, d or f levels of Tl form a band edge, spin–orbit coupling mixes them, which can shrink the spread between polarisations.", "The onsets share the error of HSE06's gap. In our tests on 150 semiconductors to which it gave 1 to 4 eV, HSE06 missed the measured gap by 0.3 eV on average, and was up to about 1 eV too narrow in ionic ones.", "In our tests on five halides of Tl or Pb, HSE06's gap with the coupling was 0.4 to 1.0 eV narrower than the measured one.", "The remaining notes are on the crystal's structure and ground state.", "Without spin–orbit coupling, the gap in r²SCAN+rVV10 of a halide of Tl or Pb is typically about 10% too narrow.", "With spin–orbit coupling a gap in r²SCAN+rVV10 is usually too narrow, so it needn't be nearer the real one than the gap without."], "caution": "Some of these results are doubtful; see the notes after them.", "structure": {"cell": {"a": 7.893, "b": 4.485, "c": 7.942, "beta": 108.67}, "sites": [["Na", "1a", 0, 0, 0], ["Tl", "1e", 0.5, 0.5, 0], ["Tl", "1g", 0.5, 0, 0.5], ["In", "1f", 0, 0.5, 0.5], ["Br", "2m", 0.2343, 0, 0.7617], ["Br", "2n", 0.2263, 0.5, 0.2282]], "relaxed_in": "r²SCAN+rVV10", "starting_structure": "a calculated one from the Alexandria database"}, "values": {"refractive_index_at_long_wavelengths": 2.2, "electronic_permittivity": 4.82, "refractive_index_at_589_nm": 2.43, "refractive_index_at_589_nm_by_polarisation": {"at 22° from c": 2.42, "along b": 2.43, "at 41° from a": 2.45}, "birefringence_at_long_wavelengths": 0.029, "birefringence_at_589_nm": 0.027, "abbe_number": null, "onset_of_direct_absorption_at_1_per_μm_eV": 2.05, "onset_above_band_gap_eV": 0.13, "onset_of_direct_absorption_at_10_per_μm_eV": 3.14, "direct_absorption_at_589_nm_per_μm": 1.5, "efficiency_of_an_ideal_solar_cell_0.5_μm_thick_by_direct_absorption_percent": 19.6}, "ground_state": {"method": "r²SCAN+rVV10", "program": "dft", "energy_above_hull_meV_per_atom": 53, "magnetic_order": "none"}, "notes_on_the_results": {"notes": ["Every transition is moved up by 0.39 eV, which makes the least direct gap 1.98 eV, as in HSE06. The band gap in HSE06 is 1.92 eV, and without phonons nothing is absorbed between the two.", "The transition across r²SCAN+rVV10's least direct gap, at Γ, is allowed: its Kane energy 2|p|²/m is 1.18 eV, as a mean over polarisations.", "Some polarisation reaches 1 per μm at 2.02 eV, and at 2.15 eV all of them do, a spread of 0.13 eV. The first polarisation lies at 50° from a and the last at 27° from c, 86° apart.", "Up to 9 eV, the mean ε₂, smoothed by 0.1 eV, has peaks of 2.5 at 3.5 eV, 7.9 at 5.5 eV and 5.5 at 6.9 eV.", "Light of 589 nm lies above the direct gap, so the index there is the real part of a complex one, which we haven't tested and which can change fast with the wavelength. The mean index rises by 0.1044 from 656 to 486 nm, for an Abbe number of 13.7, which doesn't count, since the crystal absorbs at or near those wavelengths.", "Sunlight (AM1.5G) offers 16.5 mA/cm² above the band gap of 1.92 eV, of which a film 500 nm thick on a mirror, with no reflection at its front, absorbs 13.2 by direct transitions. With only the radiative loss of a perfect absorber with that gap, a film's efficiency would be 19.6%.", "Spin–orbit coupling, which is left out, narrows the least direct gap by 0.14 eV, and may move the onsets by as much."]}, "run_times": {"this_property": ["HSE06 single point with band energies (8 atoms, 45 k-points, bands at 3 k-points): 18 s on 16 vCPUs (Intel Xeon).", "r²SCAN+rVV10 single point with independent-particle optics (8 atoms, 60 k-points, 30-point k-mesh for the optics, 85 bands, k·p interpolation between the k-points): 65 s on 4 vCPUs (Intel Xeon).", "r²SCAN+rVV10 single point with independent-particle optics (8 atoms, 60 k-points, 1 k-point for the optics, 17 empty bands): 29 s on 4 vCPUs (Intel Xeon).", "Together these used 11 vCPU-minutes."]}}